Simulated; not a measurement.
{"formula": "Nb6MoRu3", "space_group": "P2_1/m", "property": "electric field gradients and quadrupole couplings", "method": {"name": "r²SCAN", "program": "dft", "known_error": "In our tests on 74 crystals, 83 quadrupole couplings of various elements lay typically 10% from the measured ones, and within 25% four times in five, though small ones can be far off."}, "caution": "Some of these results are doubtful; see the notes after them.", "structure": {"cell": {"a": 7.827, "b": 4.508, "c": 9.612, "beta": 105.78}, "sites": [["Nb", "2e", 0.0496, 0.25, 0.3995], ["Nb", "2e", 0.2532, 0.25, 0.0003], ["Nb", "2e", 0.3476, 0.25, 0.3039], ["Nb", "2e", 0.4489, 0.25, 0.6012], ["Nb", "2e", 0.6488, 0.25, 0.1989], ["Nb", "2e", 0.8496, 0.25, 0.8011], ["Mo", "2e", 0.5489, 0.25, 0.8985], ["Ru", "2e", 0.145, 0.25, 0.6991], ["Ru", "2e", 0.7578, 0.25, 0.4969], ["Ru", "2e", 0.9492, 0.25, 0.101]], "relaxed_in": "r²SCAN", "starting_structure": "a calculated one from the Alexandria database"}, "values": {"sites": null}, "ground_state": {"method": "r²SCAN", "program": "dft", "energy_above_hull_meV_per_atom": 12, "magnetic_order": "none"}, "notes_on_the_results": {"notes": ["The gradients are for atoms at rest. Vzz is the tensor's principal value of largest size, in 10²¹ V/m², and η its asymmetry. C_Q is the size of eQVzz/h, for ⁹³Nb, which has spin 9/2 and Q = −320 mb (Stone, IAEA, INDC(NDS)-0833, 2021). A site's number counts its element's sites in the structure's order. None is given as a value, since a gradient at Nb didn't settle.", "At Nb1, Vzz = −0.80 along b and η = 0.75, so ⁹³Nb has C_Q = 6.22 MHz and its highest NQR line at 0.987 MHz. A coarser mesh of k-points changes it by 18%.", "At Nb2, Vzz = +1.19 along its bonds to Nb and Ru and η = 0.75, so ⁹³Nb has C_Q = 9.18 MHz and its highest NQR line at 1.46 MHz. A coarser mesh of k-points changes it by 13%.", "At Nb3, Vzz = +2.63 at 58° to its shortest bond (to Nb) and η = 0.29, so ⁹³Nb has C_Q = 20.4 MHz and its highest NQR line at 3.37 MHz. A coarser mesh of k-points changes it by 6%.", "The gradient at Nb4 didn't settle, since its Vzz of about +0.32 changes by 0.13 on a coarser mesh of k-points.", "At Nb5, Vzz = +1.09 along its bonds to Nb and Ru and η = 0.80, so ⁹³Nb has C_Q = 8.44 MHz and its highest NQR line at 1.33 MHz. A coarser mesh of k-points changes it by 12%.", "At Nb6, Vzz = −1.23 at 15° to its shortest bond (to Ru) and η = 0.36, so ⁹³Nb has C_Q = 9.54 MHz and its highest NQR line at 1.57 MHz. A coarser mesh of k-points changes it by 11%.", "By Löwdin's projections, Nb2's d orbitals hold 4.17 electrons, and dxy + dx²−y² − (dxz + dyz)/2 − dz² is −0.01, with z along the axis of Vzz; Nb3's d orbitals hold 4.52 electrons, and dxy + dx²−y² − (dxz + dyz)/2 − dz² is 0.00, with z along the axis of Vzz; Nb6's d orbitals hold 4.16 electrons, and dxy + dx²−y² − (dxz + dyz)/2 − dz² is +0.01, with z along the axis of Vzz. These counts move charge from anions to cations, so they compare only between sites with like neighbours, and to about 0.03 electron. A positive imbalance makes Vzz more positive, but uneven p orbitals, which aren't counted, often outweigh it.", "Vzz at other sites: Mo +7.45, Ru1 −2.68, Ru2 −0.92, Ru3 −6.02.", "At another element's site that isn't called unsure, a coarser mesh of k-points may change the gradient by up to a quarter, or by 0.04 × 10²¹ V/m² where it is small."]}, "run_times": {"this_property": ["r²SCAN single point with electric field gradients, 2 runs (20 atoms): 16 s (270 k-points) and 66 s (576 k-points) on 16 vCPUs.", "r²SCAN single point (20 atoms, 270 k-points): 43 s on 16 vCPUs (Intel Xeon).", "Together these used 33 vCPU-minutes."]}}